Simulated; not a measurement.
{"reaction": "[Hg(C₂H₅NO₂)(OH)(H₂O)]⁺ ⇌ [Hg(C₂H₄NO₂)(OH)] + H₂O + H⁺", "what": "Loss of a proton from Hg(II) with 1 × glycinate, at a net charge of +1", "ligand": {"name": "glycinate", "as_a_neutral_molecule": "C₂H₅NO₂", "SMILES_without_its_movable_protons,_and_with_its_donors_numbered": "[NH2:1]CC([O-:2])=[O:3]"}, "about": "An equilibrium in water at 25 °C and infinite dilution, of the sort that decides what wet etches, cleans and polishes dissolve and keep in solution. A complex here has one central atom, and is given in its lowest form found, with whatever number of bound waters that has. Ions and ligands are crossed to fill series, so many of these species would really precipitate, polymerise or react further, or form too slowly to be seen, and none of that is considered.", "series": ["Loss of a proton from M(II) with 1 × glycinate, at a net charge of +1", "Loss of a proton from Hg(II) with 1 × L, at a net charge of +1", "Loss of a proton from Hg(II) with n × glycinate, at a net charge of +2 − n", "Loss of a proton from Hg(II) with 1 × glycinate, at a net charge of q"], "method": {"solvent": "There are two models of the water, both inside a continuum. The fuller one gives each solute 12 explicit outer waters, beyond any that are bound to its centre. The other has no outer waters. The continuum has no hydrogen bonds, and hydrates small or highly charged ions too weakly, so without outer waters a reaction that neutralises charge is often too favourable by many powers of ten.", "structures": "The learned potential OrbMol-v2, with a cheap continuum and corrections from DFT, searched the number of bound waters, the donors, the protons' places, the shape and the conformation. The lowest forms were then relaxed in B3LYP-D4 by PySCF, in C-PCM water with SMD's radii, with def2-SVP on H to F, def2-TZVP on heavier atoms (less the main groups' f functions), and diffuse functions on N, chalcogens and halogens. They were ranked by their free energy in ωB97M-V, the main method, less 8 kJ/mol for each bound water, which is our estimate of its gain from outer waters. The lowest was given outer waters, as were any close second and any likely form with one or two more bound waters, which may last only among outer ones. The lowest of those was then taken, by that method and the potential's vibrations, or by DFT's own where those were in doubt. It's used in every method. The model with no outer waters uses the form from which that cluster was begun, which needn't be its own lowest. Except under its clusters, a species is described below as it is with no outer waters.", "outer_waters": "The learned potential searched about 250 arrangements of the outer waters on that form, and B3LYP-D4 relaxed the whole of the likeliest cluster in which the solute keeps its protons and ligands. Its vibrations are from one-sided differences of DFT's forces, less the potential's estimate of their anharmonic error. A solute X has the chemical potential of X(H₂O)₁₂, less that of (H₂O)₁₂ at a twelfth of the liquid's concentration. One minimum so stands for the liquid's many arrangements. Bound waters may come off as it relaxes, which leaves more than 12 outer ones, and those further ones are subtracted at water's own chemical potential. The solute's conformation isn't searched again among the waters, so it may keep an inner hydrogen bond that they would really open. A free ligand, or an ion with only water's ligands, usually has the mean of two or three independent searches. Any CCSD(T) value with outer waters is ωB97M-V's, plus what CCSD(T) changes in the reaction without them, in which each proton is for this counted as H₃O⁺ less H₂O. There is none if a species has another form among the waters.", "free_energies": "All methods share the terms for nuclear motion: a rigid rotor with B3LYP-D4's unscaled harmonic vibrations, from differences of its forces, with Grimme's free-rotor entropy for modes under about 100 cm⁻¹. Small imaginary wavenumbers, which waters' nearly free turns often give, count as real. The terms include the spin's multiplicity and the symmetry number, which for a complex and its clusters is that of its donors on the nearest ideal polyhedron, halved if it's chiral and its ligand isn't. A linear complex has the whole molecule's, if that is larger. Other forms, conformers and orbital degeneracy aren't counted. Solutes are at 1 mol/L, and water is the pure liquid.", "energies": "Final energies are single points by PySCF, in the def2-TZVPD basis with density fitting, in SMD's continuum of water at 25 °C, with SMD18's radii for Br and I and at least 2 Å for each metal. Elements past Kr have def2's scalar-relativistic core potentials, and there is no other relativity, no spin–orbit coupling and no counterpoise correction. The second continuum is C-PCM, with 1.2 times the van der Waals radii (1.32 Å for H, and at least 2.4 Å for metals) and no surface tensions. The values in a vacuum are on the same structures. There most ions with two or more negative charges don't bind their last electrons, which only the basis holds in. CCSD(T) is a composite estimate of its basis limit in a vacuum, with ωB97M-V's solvation energy added: Hartree–Fock in quadruple zeta, MP2's correlation extrapolated from triple and quadruple zeta (both by PySCF), and Psi4's DLPNO-CCSD(T) less its local MP2 in triple zeta, with its normal cut-offs, but for a tight one on pairs and looser ones on triples. The bases are jun-cc-pV(n+d)Z for H, B to F and Al to Cl, cc-pwCVnZ for the d block, and aug-cc-pwCVnZ less its highest diffuse shell for the heavier p block, with core potentials from Cu on. The d block's outer cores and the heavier p block's d shells are correlated, and other cores are frozen. On 14 small reactions of ours, the local approximation was 0.014 eV (0.6% of their mean size) from canonical CCSD(T) on average, and at most 0.04 eV (3%), and bound every complex a little too weakly.", "water": "With outer waters, a water molecule's chemical potential is the step from (H₂O)₁₂ to (H₂O)₁₃, by the means of about 16 searches of each. Without them, it's that of one molecule in the continuum, at 55.34 mol/L.", "protons": "With outer waters, the proton's chemical potential is calculated, as the step from (H₂O)₁₂ to H⁺(H₂O)₁₂. Without them it isn't calculated: its hydration free energy is −1112.5 kJ/mol, which Tissandier and colleagues derived from measurements (as given by Kelly, Cramer and Truhlar, J. Phys. Chem. B 111, 408).", "properties": "Charges, spins and Wiberg's bond orders are of ωB97M-V's orbitals in SMD, in intrinsic atomic orbitals that are built on the free atoms' Hartree–Fock orbitals. The frontier levels are that calculation's too, where the lowest empty one is often a diffuse state, and the dipole is about the centre of mass.", "tests": "Of 464 species that were searched again with twice the starts, 13 came out over 14 kJ/mol lower with outer waters, which is 2.5 powers of ten in a constant, and 13 as much higher. The largest fall was 25 kJ/mol. Of 925 searches of outer waters on ions that had several, 1 ended over 25 kJ/mol above their middle one, or the lower of two. Such a stray is left out, but wouldn't be noticed in a complex with a ligand, which nearly always has only one. In 189 reactions with no outer waters, ωB97M-V/def2-QZVPPD was 2.9 kJ/mol from the main method on average (4.2% of their free energies' mean size). In 189 reactions with no outer waters, ωB97M-V by Psi4 was 0.9 kJ/mol from the main method on average (1.3% of their free energies' mean size).", "runs": "The runs below include those on rival forms, whose warnings needn't apply to the forms that are used."}, "results": [{"model": "with 12 outer waters", "equation": "[Hg(C₂H₅NO₂)(OH)(H₂O)]⁺ ⇌ [Hg(C₂H₄NO₂)(OH)] + H₂O + H⁺", "known_error": "Against 183 pKa values of complexes and oxoacids that were measured, or follow from measured constants, ωB97M-V's values with 12 outer waters were 1.6 powers of ten off on average (26% of their mean size), with a mean error of −0.3. The other methods' average misses were: PBE0-D3(BJ) 2.2, r²SCAN-D4 2.6, CCSD(T) 2.1 (on 81). Between like-charged cases that differ only in the ion or the ligand, the 1548 changes were off by 55% of their measured mean size, and 90% of the 1221 of a power of ten or more had the right sign. Within one oxidation state, the 563 changes were off by 80% of their measured mean size, and 85% of the 362 of a power of ten or more had the right sign. The check of ωB97M-V, whose marks were 2 powers of ten, 50% and 85%, was missed. For the 50 with this case's charges, the mean error was −0.1, with a standard deviation of 2.5. For the 3 with this ion, the mean error was +0.3. Too few have this ligand to give an error for those.", "scatter": "Independent searches of one solute's outer waters scatter by about 6 kJ/mol, which here is a standard deviation of about 1.4 in the value.", "pKa": {"ωB97M-V": 2.8, "PBE0-D3(BJ)": 1.2, "r²SCAN-D4": 1.3}, "agreement": "The 3 methods agree in sign, and span 1.6, or 57% of ωB97M-V's value. They share the structures and the model of the water, whose errors aren't in that spread."}, {"model": "with no outer waters", "equation": "[Hg(C₂H₅NO₂)(OH)]⁺ + H₂O ⇌ [Hg(C₂H₄NO₂)(OH)(H₂O)] + H⁺", "known_error": "Against 184 pKa values of complexes and oxoacids that were measured, or follow from measured constants, ωB97M-V's values with no outer waters were 3.7 powers of ten off on average (61% of their mean size), with a mean error of −1.6. The other methods' average misses were: PBE0-D3(BJ) 3.7, r²SCAN-D4 3.6, LC-ωPBE-D3(BJ) 3.8, CCSD(T) 4.3 (on 98). Between like-charged cases that differ only in the ion or the ligand, the 1583 changes were off by 91% of their measured mean size, and 87% of the 1256 of a power of ten or more had the right sign. Within one oxidation state, the 564 changes were off by 118% of their measured mean size, and 85% of the 363 of a power of ten or more had the right sign. The check of ωB97M-V, whose marks were 2 powers of ten, 50% and 85%, was missed. For the 50 with this case's charges, the mean error was −2.6, with a standard deviation of 3.1. For the 3 with this ion, the mean error was −1.8. Too few have this ligand to give an error for those.", "pKa": {"ωB97M-V": 0.9, "PBE0-D3(BJ)": 3.7, "r²SCAN-D4": 1.7, "LC-ωPBE-D3(BJ)": 4.0, "CCSD(T)": 3.7}, "agreement": "The 5 methods agree in sign, and span 3.1. They share the structures and the model of the water, whose errors aren't in that spread.", "in_another_continuum": {"ωB97M-V in C-PCM": -1.0}}], "free_energy's_parts_kJ_per_mol": {"ωB97M-V energy in a vacuum": 962.7, "ωB97M-V SMD solvation": 188.1, "the protons' cited hydration": -1112.5, "B3LYP-D4 nuclear motion, with spin and symmetry": -33.3, "total with no outer waters": 4.9, "ωB97M-V change to the model with outer waters": 11.3, "total with 12 outer waters": 16.2}, "species": [{"species": "[Hg(C₂H₅NO₂)(OH)]⁺", "spin": "singlet", "coordination_number": 3, "shape": "distorted T-shaped", "opposite_each_other": ["OH and amine N of C₂H₅NO₂"], "bonds_to_the_centre": [{"donor": "amine N of C₂H₅NO₂", "B3LYP-D4_lengths_Å": [2.109], "ωB97M-V_bond_orders": [0.38]}, {"donor": "carboxyl O of C₂H₅NO₂", "B3LYP-D4_lengths_Å": [2.794], "ωB97M-V_bond_orders": ["under 0.03"]}, {"donor": "OH", "B3LYP-D4_lengths_Å": [1.994], "ωB97M-V_bond_orders": [0.49]}], "ωB97M-V_charges_e": {"Hg": 1.33, "C₂H₅NO₂": 0.3, "OH": -0.63}, "the_ligands'_movable_protons_are_on": {"carboxyl O": 1}, "most_positive_proton": {"on": "O", "ωB97M-V_charge_e": 0.44, "B3LYP-D4_bond_length_Å": 0.978}, "ωB97M-V_levels_eV": {"highest filled": -11.094, "lowest empty": 0.189}, "ωB97M-V_dipole_D": 11.24, "ωB97M-V_SMD_solvation_energy_kJ_per_mol": -341.2, "CCSD_T1_diagnostic": 0.0158, "B3LYP-D4_zero_point_energy_kJ_per_mol": 250.5, "symmetry_number": 1, "searched": {"relaxations by the learned potential": 176, "constitutions ranked by DFT": 32, "forms that DFT began to relax": 9}, "other_forms": [{"form": "[Hg(C₂H₅NO₂)(OH)]⁺", "spin": "singlet", "shape": "linear", "donors": {"carboxyl O of C₂H₅NO₂": 1, "OH": 1}, "the_ligands'_movable_protons_are_on": {"amine N": 1}, "free_energy_above_it_with_no_outer_waters_kJ_per_mol": {"ωB97M-V": 1.8, "PBE0-D3(BJ)": 1.5, "r²SCAN-D4": -4.3, "LC-ωPBE-D3(BJ)": 2.1}}, {"form": "[Hg(C₂H₅NO₂)(OH)(H₂O)]⁺", "spin": "singlet", "shape": "T-shaped", "donors": {"carboxyl O of C₂H₅NO₂": 1, "H₂O": 1, "OH": 1}, "the_ligands'_movable_protons_are_on": {"amine N": 1}, "free_energy_above_it_with_no_outer_waters_kJ_per_mol": {"ωB97M-V": 10.7, "PBE0-D3(BJ)": 12.4, "r²SCAN-D4": 3.1, "LC-ωPBE-D3(BJ)": 13.7}}], "B3LYP-D4_harmonic_wavenumbers_cm⁻¹": "53 79 114 123 130 190 260 463 477 509 570 601 664 731 878 939 982 1077 1167 1182 1208 1315 1351 1403 1456 1568 1753 3087 3149 3448 3507 3684 3763", "B3LYP-D4_atoms_Å": "Hg 0.000 0.000 0.000; N 1.588 0.648 1.227; C 1.431 0.448 2.681; C 0.057 0.857 3.165; O -0.889 1.062 2.426; O 0.002 0.935 4.484; H 1.726 1.645 1.020; H 2.442 0.172 0.914; H 2.198 1.020 3.224; H 1.568 -0.618 2.917; O -1.516 -0.590 -1.153; H -0.905 1.159 4.773; H -1.135 -0.998 -1.949", "forms_compared_with_outer_waters": {"about": "Each is from its own search, and as DFT left it. Their free energies are by ωB97M-V and the learned potential's vibrations, and are unsure by about 10 kJ/mol. ", "forms": [{"form": "[Hg(C₂H₅NO₂)(OH)(H₂O)]⁺", "spin": "singlet", "shape": "seesaw", "donors": {"amine N of C₂H₅NO₂": 1, "carboxyl O of C₂H₅NO₂": 1, "OH": 1, "H₂O": 1}, "the_ligands'_movable_protons_are_on": {"carboxyl O": 1}, "free_energy_kJ_per_mol": 0}, {"form": "[Hg(C₂H₅NO₂)(OH)]⁺", "spin": "singlet", "shape": "T-shaped", "donors": {"amine N of C₂H₅NO₂": 1, "carboxyl O of C₂H₅NO₂": 1, "OH": 1}, "the_ligands'_movable_protons_are_on": {"carboxyl O": 1}, "free_energy_kJ_per_mol": 13}, {"form": "[Hg(C₂H₅NO₂)(OH)]⁺", "spin": "singlet", "shape": "linear", "donors": {"carboxyl O of C₂H₅NO₂": 1, "OH": 1}, "the_ligands'_movable_protons_are_on": {"amine N": 1}, "free_energy_kJ_per_mol": 21}, {"form": "[Hg(C₂H₅NO₂)(OH)(H₂O)₂]⁺", "spin": "singlet", "shape": "seesaw", "donors": {"carboxyl O of C₂H₅NO₂": 1, "H₂O": 2, "OH": 1}, "the_ligands'_movable_protons_are_on": {"amine N": 1}, "free_energy_kJ_per_mol": 22}]}, "its_clusters_with_outer_waters": [{"its_form_in_this_cluster": {"form": "[Hg(C₂H₅NO₂)(OH)(H₂O)]⁺", "spin": "singlet", "shape": "seesaw", "donors": {"amine N of C₂H₅NO₂": 1, "carboxyl O of C₂H₅NO₂": 1, "OH": 1, "H₂O": 1}, "the_ligands'_movable_protons_are_on": {"carboxyl O": 1}}, "hydrogen_bonds_given_to_the_outer_waters": 6, "hydrogen_bonds_taken_from_them": 4, "ωB97M-V_charge_on_them_e": 0.14, "B3LYP-D4_bonds_to_the_centre_Å": {"amine N of C₂H₅NO₂": [2.117], "carboxyl O of C₂H₅NO₂": [2.69], "OH": [2.027], "H₂O": [2.708]}, "ωB97M-V_chemical_potential_less_that_with_no_outer_waters_kJ_per_mol": -17.4}], "the_first_cluster's_B3LYP-D4_atoms_Å": "Hg 0.000 0.000 0.000; N 0.097 0.450 -2.067; C -1.060 1.116 -2.676; C -2.384 0.716 -2.056; O -2.480 0.041 -1.040; O -3.413 1.204 -2.710; H 0.318 -0.455 -2.523; H 0.944 1.030 -2.153; H -1.097 0.912 -3.756; H -0.966 2.204 -2.547; O 0.189 -0.578 1.934; O -0.830 2.558 0.317; H -4.291 1.117 -2.161; H 0.855 -1.306 1.904; H 0.057 2.862 0.611; H -1.373 2.415 1.128; O 1.837 2.954 0.955; H 2.247 3.805 1.170; H 1.821 2.433 1.803; O 2.710 1.543 -1.239; H 2.470 2.078 -0.442; H 3.457 2.004 -1.650; O 1.510 1.433 3.155; H 1.027 0.664 2.744; H 2.310 1.051 3.545; O 1.247 -2.110 -2.748; H 1.975 -1.845 -2.137; H 1.669 -2.207 -3.615; O -2.599 4.376 -0.831; H -2.704 4.242 -1.799; H -1.880 3.768 -0.544; O -3.159 3.937 -3.541; H -2.431 4.049 -4.171; H -3.263 2.970 -3.448; O 2.226 -2.400 1.459; H 2.945 -2.363 2.107; H 2.581 -1.947 0.657; O 3.091 -1.163 -0.887; H 3.015 -0.178 -0.970; H 4.021 -1.367 -1.068; O -4.537 2.930 0.518; H -3.954 2.520 1.195; H -3.916 3.496 -0.005; O -2.299 -0.640 2.905; H -2.294 -0.850 3.851; H -1.352 -0.726 2.610; O -5.523 1.233 -1.301; H -5.743 0.386 -0.884; H -5.199 1.825 -0.561; O -2.622 1.993 2.334; H -2.542 1.039 2.602; H -2.589 2.500 3.159"}, {"species": "[Hg(C₂H₄NO₂)(OH)(H₂O)]", "spin": "singlet", "coordination_number": 4, "shape": "distorted seesaw", "opposite_each_other": ["OH and amine N of C₂H₄NO₂"], "bonds_to_the_centre": [{"donor": "amine N of C₂H₄NO₂", "B3LYP-D4_lengths_Å": [2.129], "ωB97M-V_bond_orders": [0.36]}, {"donor": "carboxyl O of C₂H₄NO₂", "B3LYP-D4_lengths_Å": [2.595], "ωB97M-V_bond_orders": [0.04]}, {"donor": "OH", "B3LYP-D4_lengths_Å": [2.02], "ωB97M-V_bond_orders": [0.46]}, {"donor": "H₂O", "B3LYP-D4_lengths_Å": [2.759], "ωB97M-V_bond_orders": ["under 0.03"]}], "ωB97M-V_charges_e": {"Hg": 1.34, "C₂H₄NO₂": -0.7, "OH": -0.66, "H₂O": 0.01}, "most_positive_proton": {"on": "O", "ωB97M-V_charge_e": 0.419, "B3LYP-D4_bond_length_Å": 0.97}, "ωB97M-V_levels_eV": {"highest filled": -9.882, "lowest empty": 0.323}, "ωB97M-V_dipole_D": 14.06, "ωB97M-V_SMD_solvation_energy_kJ_per_mol": -183.9, "CCSD_T1_diagnostic": 0.0161, "B3LYP-D4_zero_point_energy_kJ_per_mol": 276.6, "symmetry_number": 0.5, "searched": {"relaxations by the learned potential": 176, "constitutions ranked by DFT": 30, "forms that DFT began to relax": 9}, "other_forms": [{"form": "[Hg(C₂H₄NO₂)(OH)]", "spin": "singlet", "shape": "T-shaped", "donors": {"amine N of C₂H₄NO₂": 1, "carboxyl O of C₂H₄NO₂": 1, "OH": 1}, "free_energy_above_it_with_no_outer_waters_kJ_per_mol": {"ωB97M-V": -3.1, "PBE0-D3(BJ)": -5.6, "r²SCAN-D4": -2.0, "LC-ωPBE-D3(BJ)": -6.1}}, {"form": "[Hg(C₂H₄NO₂)(OH)(H₂O)₂]", "spin": "singlet", "shape": "seesaw", "donors": {"amine N of C₂H₄NO₂": 1, "OH": 1, "H₂O": 2}, "free_energy_above_it_with_no_outer_waters_kJ_per_mol": {"ωB97M-V": 21.4, "PBE0-D3(BJ)": 20.0, "r²SCAN-D4": 18.0, "LC-ωPBE-D3(BJ)": 25.2}}], "B3LYP-D4_harmonic_wavenumbers_cm⁻¹": "17i 32 58 67 69 99 112 120 136 180 258 268 290 458 500 542 582 681 737 891 901 975 1058 1149 1172 1316 1361 1406 1448 1572 1575 1601 3082 3145 3463 3526 3765 3779 3844", "B3LYP-D4_atoms_Å": "Hg 0.000 0.000 0.000; N 1.240 1.645 0.535; C 1.135 2.820 -0.359; C -0.299 3.120 -0.828; O -1.160 2.199 -0.745; O -0.494 4.265 -1.300; H 2.215 1.334 0.593; H 0.963 1.900 1.490; H 1.742 2.626 -1.256; H 1.545 3.705 0.148; O -1.065 -1.644 -0.494; O -1.423 0.626 2.279; H -0.431 -2.329 -0.759; H -2.000 1.333 1.948; H -2.028 -0.107 2.472", "forms_compared_with_outer_waters": {"about": "Each is from its own search, and as DFT left it. Their free energies are by ωB97M-V and the learned potential's vibrations, and are unsure by about 10 kJ/mol. ", "forms": [{"form": "[Hg(C₂H₄NO₂)(OH)]", "spin": "singlet", "shape": "T-shaped", "donors": {"amine N of C₂H₄NO₂": 1, "carboxyl O of C₂H₄NO₂": 1, "OH": 1}, "free_energy_kJ_per_mol": 0}, {"form": "[Hg(C₂H₄NO₂)(OH)(H₂O)]", "spin": "singlet", "shape": "seesaw", "donors": {"amine N of C₂H₄NO₂": 1, "carboxyl O of C₂H₄NO₂": 1, "OH": 1, "H₂O": 1}, "free_energy_kJ_per_mol": 4}]}, "its_clusters_with_outer_waters": [{"its_form_in_this_cluster": {"form": "[Hg(C₂H₄NO₂)(OH)]", "spin": "singlet", "shape": "T-shaped", "donors": {"amine N of C₂H₄NO₂": 1, "carboxyl O of C₂H₄NO₂": 1, "OH": 1}}, "hydrogen_bonds_given_to_the_outer_waters": 3, "hydrogen_bonds_taken_from_them": 5, "ωB97M-V_charge_on_them_e": -0.17, "B3LYP-D4_bonds_to_the_centre_Å": {"amine N of C₂H₄NO₂": [2.114], "carboxyl O of C₂H₄NO₂": [2.574], "OH": [2.025]}, "ωB97M-V_chemical_potential_less_that_with_no_outer_waters_kJ_per_mol": -4.1}], "the_first_cluster's_B3LYP-D4_atoms_Å": "Hg 0.000 0.000 0.000; N 1.277 1.614 0.485; C 0.935 2.906 -0.143; C -0.568 3.173 -0.271; O -1.349 2.174 -0.286; O -0.926 4.365 -0.405; H 2.247 1.349 0.235; H 1.233 1.703 1.518; H 1.347 2.925 -1.164; H 1.400 3.725 0.425; O -1.124 -1.589 -0.560; O -1.099 0.039 2.622; H -0.733 -2.394 -0.144; H -1.968 0.386 2.330; H -1.225 -0.913 2.842; O -5.064 2.504 -0.648; H -4.662 2.027 0.106; H -4.596 3.374 -0.647; O -3.597 4.861 -0.723; H -3.817 5.500 -0.029; H -2.633 4.660 -0.592; O 0.810 1.821 3.341; H 1.459 1.412 3.932; H 0.108 1.136 3.212; O -3.644 -1.374 0.373; H -2.709 -1.477 0.044; H -4.208 -1.545 -0.417; O -2.488 -1.031 -2.903; H -1.944 -1.301 -2.127; H -2.670 -0.071 -2.751; O -3.964 -2.990 2.505; H -4.193 -3.882 2.202; H -3.913 -2.437 1.680; O -0.081 -3.701 0.901; H -0.514 -3.421 1.744; H -0.456 -4.571 0.702; O -4.922 -1.914 -2.034; H -5.585 -1.263 -2.310; H -4.077 -1.616 -2.462; O -3.021 1.628 -2.416; H -3.867 1.821 -1.955; H -2.357 1.858 -1.729; O -1.357 -2.672 3.113; H -1.147 -2.980 4.008; H -2.324 -2.866 2.975; O -3.386 1.174 1.320; H -2.694 1.584 0.756; H -3.541 0.280 0.924; O 3.930 0.849 -0.380; H 4.638 1.430 -0.059; H 4.184 -0.034 -0.067"}], "run_times": ["a search by a learned potential (OrbMol-v2, with a cheap continuum), with single points and forces by B3LYP-D4 in C-PCM water in PySCF, 2 runs (24 to 25 atoms): 727 to 1,269 s each on 8 vCPUs (AMD EPYC).", "relaxation of the likeliest forms by B3LYP-D4 in C-PCM water, in PySCF, 2 runs (22 to 24 atoms): 502 to 840 s each on 8 vCPUs (AMD EPYC).", "a search by a learned potential (OrbMol-v2, with a cheap continuum), with single points by B3LYP-D4 in C-PCM water in PySCF (3 atoms): 18 s on 8 vCPUs (AMD EPYC).", "relaxation of the likeliest forms by B3LYP-D4 in C-PCM water, in PySCF (3 atoms): 17 s on 4 vCPUs (AMD EPYC).", "vibrations by B3LYP-D4 in C-PCM water, in PySCF, 4 runs (3 to 13 atoms): 5 to 372 s each on 4 vCPUs (AMD EPYC, Intel Xeon).", "def2-TZVPD single points in PySCF, in four functionals in SMD water, and in ωB97M-V also in C-PCM and a vacuum, 9 runs (3 to 18 atoms): 11 to 399 s each on 4 vCPUs (AMD EPYC, Intel Xeon).", "vibrations by B3LYP-D4 in C-PCM water, in PySCF, 3 runs (15 to 18 atoms): 213 to 368 s each on 16 vCPUs (AMD EPYC, Intel Xeon).", "a search for forms with more bound waters by a learned potential (OrbMol-v2, with a cheap continuum), with single points by B3LYP-D4 in C-PCM water in PySCF, 2 runs (19 to 21 atoms): 72 to 87 s each on 8 vCPUs (AMD EPYC, Intel Xeon).", "a search of outer waters by a learned potential (OrbMol-v2, with a cheap continuum), 7 runs (48 to 54 atoms): 753 to 1,321 s each on 32 vCPUs (AMD EPYC, Intel Xeon).", "relaxation with outer waters by B3LYP-D4 in C-PCM water, in PySCF, 7 runs (48 to 54 atoms): 608 to 1,215 s each on 16 vCPUs (AMD EPYC, Intel Xeon).", "def2-TZVPD single points in PySCF, in three functionals in SMD water, 7 runs (48 to 54 atoms): 876 to 1,622 s each on 16 vCPUs (AMD EPYC, Intel Xeon).", "vibrations with outer waters by B3LYP-D4 in C-PCM water, in PySCF, 4 runs (51 to 52 atoms): 1,425 to 2,341 s each on 32 vCPUs (AMD EPYC, Intel Xeon)."]}